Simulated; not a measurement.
{"formula": "La3Ta2N5Se2", "space_group": "I4/mmm", "property": "Seebeck coefficient against doping and temperature", "of": {"carriers": "holes"}, "method": {"name": "Boltzmann equation at a constant relaxation time, on HSE06's bands with spin–orbit coupling, as our own script fitted them to its levels and r²SCAN's", "program": "The DFT code and BoltzTraP2 26.3.1", "known_error": "In our tests on 16 doped crystals with gaps under 1 eV in r²SCAN, it missed 66 measured coefficients by 20 μV/K in the median, and nine in ten by under 70. Our checks add no k-points between the lines that a note describes, so a value can occasionally be off by several times what they show, above all where many bands cross near an edge, as in a supercell."}, "notes": ["Each mass is that of one parabolic band with as many holes and the same conductivity or Seebeck coefficient. Those are of the holes alone, and count the undoped crystal's own among them.", "While one sign of carrier conducts, the coefficient depends on how the relaxation time changes with energy, and not on its length. The second set of values has scattering in proportion to the density of states, which in doped crystals missed measurements by more, nearly always falling short, and sometimes had the wrong sign.", "Doping only moves the Fermi level in the static crystal's bands, which is crude at 10²¹ per cm³. Phonon drag and polarons are left out, and whether the crystal can be so doped or so heated isn't calculated.", "The remaining notes are on the crystal's structure and ground state.", "With spin–orbit coupling a gap in r²SCAN is usually too narrow, so it needn't be nearer the real one than the gap without."], "caution": "Some of these results are doubtful; see the notes after them.", "structure": {"cell": {"a": 4.118, "c": 23.997}, "sites": [["La", "2a", 0, 0, 0], ["La", "4e", 0, 0, 0.1604], ["Ta", "4e", 0, 0, 0.4189], ["N", "2b", 0, 0, 0.5], ["N", "8g", 0, 0.5, 0.0886], ["Se", "4e", 0, 0, 0.2983]], "relaxed_in": "r²SCAN", "starting_structure": "a calculated one from the Alexandria database"}, "values": {"net_doping_per_cm3": [1e+18, 1e+19, 1e+20, 1e+21], "seebeck_coefficient_microvolt_per_K": {"300 K": [434, 246, 105, 29], "600 K": [545, 354, 176, 66], "900 K": [129, 406, 232, 103]}, "seebeck_coefficient_with_scattering_by_density_of_states_microvolt_per_K": {"300 K": [356, 168, 55, -24], "600 K": [459, 275, 112, -10], "900 K": [-224, 300, 156, 13]}, "seebeck_coefficient_by_axis_microvolt_per_K": {"a": {"300 K": [431, 242, 99, 34], "600 K": [540, 349, 172, 73], "900 K": [93, 404, 233, 111]}, "c": {"300 K": [493, 310, 154, -9], "600 K": [597, 400, 201, 5], "900 K": [600, 427, 228, 33]}}, "conductivity_over_relaxation_time_1e18_per_ohm_m_s": {"300 K": [0.059, 0.57, 4.5, 27], "600 K": [0.046, 0.46, 4.1, 27], "900 K": [0.084, 0.39, 3.6, 26]}, "conductivity_over_relaxation_time_by_axis_1e18_per_ohm_m_s": {"a": {"300 K": [0.083, 0.79, 6.0, 36], "600 K": [0.063, 0.61, 5.4, 36], "900 K": [0.12, 0.52, 4.8, 35]}, "c": {"300 K": [0.011, 0.11, 1.5, 9.4], "600 K": [0.014, 0.14, 1.5, 8.6], "900 K": [0.018, 0.13, 1.3, 7.4]}}, "undoped_seebeck_coefficient_microvolt_per_K": {"300 K": -471, "600 K": -293, "900 K": -208}, "undoped_seebeck_coefficient_with_scattering_by_density_of_states_microvolt_per_K": {"300 K": -663, "600 K": -526, "900 K": -397}, "undoped_seebeck_coefficient_by_axis_microvolt_per_K": {"a": {"300 K": -510, "600 K": -328, "900 K": -236}, "c": {"300 K": 1468, "600 K": 887, "900 K": 652}}, "undoped_conductivity_over_relaxation_time_1e18_per_ohm_m_s": {"300 K": 2.1e-06, "600 K": 0.0054, "900 K": 0.092}, "undoped_conductivity_over_relaxation_time_by_axis_1e18_per_ohm_m_s": {"a": {"300 K": 3.1e-06, "600 K": 0.0079, "900 K": 0.13}, "c": {"300 K": 1.2e-07, "600 K": 0.00046, "900 K": 0.0087}}, "undoped_carriers_of_each_sign_per_cm3": {"300 K": 11000000000000.0, "600 K": 3.3e+16, "900 K": 6.4e+17}, "fermi_level_below_the_valence_band_top_eV": {"300 K": [-0.06, 0.0, 0.1, 0.36], "600 K": [-0.2, -0.08, 0.07, 0.34], "900 K": [-0.34, -0.18, 0.02, 0.31]}, "conductivity_mass_in_electron_masses": {"300 K": [0.48, 0.5, 0.62, 1.0], "600 K": [0.61, 0.62, 0.68, 1.1], "900 K": [0.73, 0.73, 0.78, 1.1]}, "seebeck_mass_in_electron_masses": {"300 K": [0.63, 0.66, 0.83, 0.96], "600 K": [0.77, 0.78, 0.84, 1.1], "900 K": [0.87, 0.87, 0.91, 1.2]}, "highest_power_factor_over_relaxation_time_1e10_W_per_m_K2_s": {"300 K": 5.0, "600 K": 13, "900 K": 27}, "doping_at_that_power_factor_per_cm3": {"300 K": 9e+19, "600 K": 2e+20, "900 K": 1e+21}, "seebeck_coefficient_at_that_power_factor_microvolt_per_K": {"300 K": 113, "600 K": 145, "900 K": 103}, "gap_of_these_bands_eV": 0.72}, "ground_state": {"method": "r²SCAN", "program": "dft", "energy_above_hull_meV_per_atom": 0, "magnetic_order": "none"}, "notes_on_the_results": {"notes": ["The bands are r²SCAN's, corrected by a fit to HSE06's own levels at 36 k-points. Near the edges the fit misses a point that is left out of it by about 2 meV, on average.", "The bands have a gap of 0.72 eV, against a gap of 0.33 eV in r²SCAN with spin–orbit coupling. HSE06 places f bands only roughly, so these results would be unreliable if the narrow f bands of La lay near a band edge, which this calculation doesn't tell.", "Within 0.3 eV of their top, the valence bands have maxima at Γ (one valley) and at Γ (one valley, 0.08 eV lower).", "The sums count the calculated bands' states within 1.2 eV of the band edges, with BoltzTraP2's limit on the Fermi function's argument (fd._FD_XMAX) set to 60. For the second set, our script finds the mean squared velocity at each energy in bins of 0.005 meV, on up to eight randomly shifted k-meshes.", "BoltzTraP2 interpolated the bands from 107 k-points that symmetry leaves distinct, and misses further points near the edges by about 2 meV. The crystal's lattice planes lie up to 12.0 Å apart, so each k-point near a band edge was put on a line of 12 across the zone, at right angles to those planes. As a check, the sums were repeated with lines of half as many, and with a Fourier series that is smoother from one line to the next, each time with other random shifts. That changes the given tables of Seebeck coefficients and conductivities by 4% or less, with a coefficient's size taken as at least 86 μV/K and at most 500.", "The undoped crystal's own electrons and holes change the coefficient by 10 μV/K or more up to 10¹⁹ per cm³ at 900 K, and the second set's often at heavier doping and lower temperature too. Those values hang on the gap, and on giving electrons and holes the same relaxation time.", "The undoped values hang on the gap, and the coefficient above all on the assumption that electrons and holes have the same relaxation time. At 300 and 600 K they hold only for a perfect crystal, since a real one's defects can outnumber so few carriers.", "The values without an axis are for grains of all orientations side by side. It can conduct under 5% as well along c as it does at best, so the coefficient there is of little use, and a few carriers of the other sign can set it.", "The highest power factor is sought among the dopings of 10¹⁷ to 10²¹ per cm³ that give the coefficient the carriers' own sign, and leave the Fermi level within 0.5 eV of the gap. At 900 K it is still rising at one of those limits.", "The remaining notes are on the crystal's structure and ground state.", "In r²SCAN, a gap as narrow as this crystal's is often half the real one, or less."]}, "run_times": {"this_property": ["r²SCAN+SOC single point with band energies, 4 runs (12 atoms, 100 k-points): from 12 s (bands at 13 k-points) to 17 s (bands at 27 k-points) on 16 vCPUs (AMD EPYC), summing to 59 s.", "Gaussian-process model of a hybrid's correction to the bands, 3 runs: 1 s each on 4 vCPUs (AMD EPYC), summing to 3 s.", "HSE06+SOC single point with band energies, 2 runs (12 atoms, 25 k-points, light settings): 64 s (bands at 12 k-points) and 77 s (bands at 18 k-points) on 16 vCPUs (AMD EPYC).", "r²SCAN+SOC single point with band energies (12 atoms, 100 k-points, bands at 63 k-points): 46 s on 16 vCPUs (Intel Xeon).", "BoltzTraP2, band interpolation and Boltzmann transport, 3 runs (12 atoms, 9 bands): from 8 s to 13 s (both of those: 107 irreducible k-points) on 4 vCPUs (AMD EPYC), summing to 31 s.", "BoltzTraP2, band interpolation and search for valleys (12 atoms, 9 bands, 50 irreducible k-points): 4 s on 4 vCPUs (AMD EPYC).", "Together these used 68 vCPU-minutes."]}}